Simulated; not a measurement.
{"subject": "Diffusion of one Ru adatom on Mo(110) with W in a quarter of its top layer", "series": ["Adatoms on Mo(110) with W in a quarter of its top layer, in which the adatom changes", "Ru adatoms on Mo(110), with a solute in a quarter of its top layer, in which the solute changes"], "substrate": "The cell has Mo₆₀W₄ and one adatom, in 10.89 × 10.89 Å at 109°, and is 22.2 Å high. It was cut from the bcc crystal (a = 3.143 Å in r²SCAN+rVV10), with close-packed rows along x, and its lowest 32 atoms are held. The added element's arrangement is a chosen model, p(2×2), and wasn't compared with others, such as mixed, clustered or misfitted ones. The clean slab was relaxed in each semilocal method, also from one random shake, which found nothing lower by over 0.02 eV. No other reconstruction was tried, whatever the real face does.", "method": {"r²SCAN+rVV10": "Plane-wave PAW in the DFT code, with a cutoff of 450 eV (the middle of a smooth one), 3 × 3 k-points centred on Γ, Gaussian smearing of 0.15 eV extrapolated to zero, and a dipole correction. Sites and saddles were run without spin, unless a test of each found a lower magnetic state. Each site and saddle is converged to 0.03 eV/Å on DFT's own forces, and each saddle's DFT curvature along its path is negative or nearly zero, unless a doubt says otherwise. Forces had an SCF tolerance of 1e-6 eV an atom, which is looser than the default. Each energy had the default, and the program's search for lower electronic states.", "PBEsol": "Converged in the same way at its own lattice constant (-0.4%), with a cutoff of 420 eV. Its points began at r²SCAN+rVV10's, and it had no search of its own for other sites or paths.", "RPBE": "Converged in the same way at its own lattice constant (+1.0%), with a cutoff of 420 eV. Its points began at r²SCAN+rVV10's, and it had no search of its own for other sites or paths.", "search": "The learned potential PET-MAD-S v1.6.0 and then PET-OMAD-S v1.0.0, corrected to this case's 18 r²SCAN+rVV10 points, proposed the structures. From 14 unlike places it found 2 sites and traced 5 paths between sites, and 5 exchanges with one surface atom, of which DFT followed the lowest if it came within about 0.6 eV of the hops. Every energy here is DFT's, but which sites a saddle joins, and the stability of each point in other directions, rest on that corrected potential. An exchange that DFT didn't follow can still end far below the adatom's lowest site.", "left_out": "The energies have no zero-point or thermal part, and no spin–orbit coupling. The cell is neutral, and the surface has no defects but those named."}, "known_errors": ["No measurement on a strained, capped, alloyed or partly covered metal was compared. Against 87 measured barriers on flat faces, mostly of metals, r²SCAN+rVV10's median error is 26% (0.08 eV), more often too high than too low, which misses our mark of 20%. Between cases that share an adatom or a substrate and differ by over 0.1 eV, it has the right order in 169 of 186 pairs, with a mean error of 47% of the mean difference. The measurements have errors too, and those of different laboratories sometimes differ severalfold. On the 67 that all three have, the median errors are 25% in r²SCAN+rVV10, 26% in PBEsol and 19% in RPBE.", "Against 26 measured adsorption energies of metal atoms, nearly all on metals, r²SCAN+rVV10's median error is 26% (0.53 eV; always guessing the measured median gives 15%), and it binds too strongly in 21. That misses our mark of 10%.", "A harder search from other starts, begun on another potential, was made for 24 random cases of this sort. It changed none of 31 barriers by over 0.03 eV, and 2 more had a value in only one of the searches. Rearranged structures are only met by chance, and it met one over 0.1 eV below the usual search's lowest in 1 of those cases. In one its lowest site was 1.6 eV (20%) higher.", "In 15 random cases on flat metals, two more layers with a finer k-mesh and more vacuum changed barriers by a mean of 0.01 eV (2% of their mean size) and at most 0.03 eV, and adsorption energies by a mean of 0.04 eV (1% or less of their mean size) and at most 0.14 eV. In 1 case the larger cell gave no barrier. In one more the two cells' lowest sites were unlike structures, 2.8 eV apart.", "In 11 random cases on flat metals, a wider cell changed barriers by a mean of 0.01 eV (3% of their mean size) and at most 0.07 eV, and adsorption energies by a mean of 0.04 eV (1% of their mean size) and at most 0.11 eV. In one more the two cells' lowest sites were unlike structures, 1.1 eV apart."], "meanings": "An adsorption energy is from the clean slab and the free atom, and is negative where the atom binds. A barrier for hopping is the highest saddle on the lowest route that was found from the adatom's lowest site to a copy of it, less that site's energy. A structure counts as rearranged, and not as a site, if an atom of the slab has left its place, or if the adatom lies over 2 Å below where it would touch the slab from above (by covalent radii).", "energies_eV": {"barrier for hopping, in the easiest direction": {"r²SCAN+rVV10": 0.895, "PBEsol": 0.888, "RPBE": 0.837}, "adsorption energy": {"r²SCAN+rVV10": -6.391, "PBEsol": -7.353, "RPBE": -5.928}}, "agreement_between_methods": ["The barrier for hopping spans 0.058 eV among these 3 methods, or 7% of their mean size.", "The adsorption energy spans 1.425 eV among these 3 methods, or 22% of their mean size.", "They agree on the sign of each energy that more than one of them gives."], "rates_per_second": {"about": "At 25, 100, 250 and 400 °C, for crossing one copy of that saddle from the site that its barrier counts from, by transition-state theory with no tunnelling or recrossing. Every method takes r²SCAN+rVV10's prefactors, which treat the adatom alone, on a held slab, as a quantum harmonic oscillator. The prefactors haven't been checked against measurements, and an error of 0.1 eV in a barrier changes a rate 49-fold at 25 °C and 5.6-fold at 400 °C.", "hopping, in the easiest direction": {"prefactor": "2.1e12, 2.1e12, 2.1e12, 2.1e12 (from vibrations of 2.0, 3.7 and 7.0 THz at the site, and 3.6 and 6.8 THz across the saddle)", "r²SCAN+rVV10": "1.6e-3, 1.7e0, 5.0e3, 4.1e5", "PBEsol": "2.0e-3, 2.1e0, 5.8e3, 4.7e5", "RPBE": "1.5e-2, 1.0e1, 1.8e4, 1.1e6", "fastest_over_slowest": "9.6, 6.1, 3.6, 2.7"}}, "routes_in_r²SCAN+rVV10": {"barrier for hopping, in the easiest direction": "Routes of this height span the whole plane. On the corrected potential one of them has 2 moves, of 2.8 and 2.6 Å, and advances by (1.8, -5.1) Å."}, "sites_and_saddles_in_r²SCAN+rVV10": {"lowest site": {"place": "a long bridge (the lattice's own site)", "nearest_neighbours_A": "1 Mo at 2.37, 1 W at 2.38", "height_over_the_clean_slab's_outermost_atom_A": 1.79, "most_displaced_atom_of_the_slab": "W, by 0.07 Å", "adatom's_Bader_charge_e": -0.63, "adatom's_Hirshfeld_moment_muB": 0.0, "change_in_the_work_function_eV": -0.3, "atoms_around_the_adatom_A": "Ru 0.00 0.00 0.00; Mo -0.93 -1.32 -1.74; W 0.93 1.31 -1.76; Mo -1.81 1.28 -1.73; Mo 1.81 -1.28 -1.73; Mo 0.00 0.00 -3.94"}, "saddle of the hop": {"energy_over_the_lowest_site_eV": 0.895, "place": "a short bridge", "nearest_neighbours_A": "1 Mo at 2.31, 1 Mo at 2.32", "height_over_the_clean_slab's_outermost_atom_A": 1.79, "most_displaced_atom_of_the_slab": "Mo, by 0.12 Å", "adatom's_Bader_charge_e": -0.54, "adatom's_Hirshfeld_moment_muB": 0.0, "change_in_the_work_function_eV": -0.24, "adatom's_rough_share_of_the_motion_along_the_path": 0.94, "atoms_around_the_adatom_A": "Ru 0.00 0.00 0.00; Mo 0.54 -1.37 -1.78; Mo -0.42 1.42 -1.79; Mo -2.18 -1.24 -1.72; W 2.30 1.28 -1.76; W -3.12 1.33 -1.79; Mo 3.23 -1.28 -1.76; Mo -1.30 0.01 -3.94; Mo 1.42 0.03 -3.94"}, "other site 1": {"energy_over_the_lowest_site_eV": 0.141, "place": "a long bridge (the lattice's own site)", "nearest_neighbours_A": "2 Mo at 2.38, 1 W at 2.70", "height_over_the_clean_slab's_outermost_atom_A": 1.77, "most_displaced_atom_of_the_slab": "W, by 0.08 Å", "adatom's_Bader_charge_e": -0.62, "adatom's_Hirshfeld_moment_muB": 0.0, "change_in_the_work_function_eV": -0.29, "atoms_around_the_adatom_A": "Ru 0.00 0.00 0.00; Mo -0.83 -1.40 -1.73; Mo 1.05 1.25 -1.73; W -1.70 1.20 -1.72; Mo 1.90 -1.35 -1.70; Mo 0.11 -0.08 -3.92; Mo -3.53 -1.37 -1.77; Mo 0.11 3.78 -1.77"}}, "clean_surface": {"work_function_eV": {"r²SCAN+rVV10": 4.82, "PBEsol": 4.77, "RPBE": 4.5}, "top_layer's_d_band_centre_from_the_Fermi_level_eV": {"r²SCAN+rVV10": {"Mo": -0.21, "W": -0.05}}}, "free_atom": {"moment_muB": {"r²SCAN+rVV10": 4.0, "PBEsol": 4.0, "RPBE": 4.0}}, "run_times": ["r²SCAN+rVV10 relaxation of a bulk metal in the DFT code (1 atoms): 9 s on 8 vCPUs (AMD EPYC).", "r²SCAN+rVV10 relaxation of a clean slab (64 atoms): 380 s on 16 vCPUs (AMD EPYC).", "search for sites and paths on the learned potential PET-MAD-S v1.6.0 (65 atoms): 274 s on 8 vCPUs (Intel Xeon).", "r²SCAN+rVV10 single points that steer the search in the DFT code, 5 runs (65 atoms): 54 to 516 s each on 16 vCPUs (AMD EPYC, Intel Xeon).", "search for sites and paths on the learned potential PET-OMAD-S v1.0.0, corrected to the DFT points so far, 3 runs (65 atoms): 110 to 197 s each on 8 vCPUs (AMD EPYC, Intel Xeon).", "r²SCAN+rVV10 points that settle a minimum, and its search for lower states, in the DFT code, 2 runs (65 atoms): 487 to 506 s each on 16 vCPUs (AMD EPYC).", "r²SCAN+rVV10 points that settle a saddle, and its search for lower states, in the DFT code, 2 runs (65 atoms): 693 to 736 s each on 16 vCPUs (AMD EPYC).", "r²SCAN+rVV10 single point of a clean slab, with the search for lower states, in the DFT code (64 atoms): 624 s on 16 vCPUs (AMD EPYC).", "r²SCAN+rVV10 states of a free atom in the DFT code (1 atoms): 40 s on 8 vCPUs (AMD EPYC).", "r²SCAN+rVV10 single points for the adatom's vibrations in the DFT code, 2 runs (65 atoms): 235 to 382 s each on 16 vCPUs (AMD EPYC, Intel Xeon 6975P-C).", "PBEsol relaxation of a bulk metal in the DFT code (1 atoms): 7 s on 8 vCPUs (AMD EPYC).", "PBEsol relaxation of a clean slab, 2 runs (64 atoms): 27 to 300 s each on 16 vCPUs (AMD EPYC).", "PBEsol single point of a clean slab, with the search for lower states, in the DFT code (64 atoms): 239 s on 16 vCPUs (AMD EPYC).", "PBEsol states of a free atom in the DFT code (1 atoms): 14 s on 8 vCPUs (AMD EPYC).", "PBEsol points that settle a minimum, and its search for lower states, in the DFT code, 2 runs (65 atoms): 226 to 535 s each on 16 vCPUs (AMD EPYC, AMD EPYC 9755).", "PBEsol points that settle a saddle, and its search for lower states, in the DFT code, 2 runs (65 atoms): 232 to 312 s each on 16 vCPUs (AMD EPYC, Intel Xeon).", "RPBE relaxation of a bulk metal in the DFT code (1 atoms): 7 s on 8 vCPUs (AMD EPYC).", "RPBE relaxation of a clean slab, 2 runs (64 atoms): 34 to 243 s each on 16 vCPUs (AMD EPYC).", "RPBE single point of a clean slab, with the search for lower states, in the DFT code (64 atoms): 344 s on 16 vCPUs (AMD EPYC).", "RPBE states of a free atom in the DFT code (1 atoms): 16 s on 8 vCPUs (AMD EPYC).", "RPBE points that settle a minimum, and its search for lower states, in the DFT code, 2 runs (65 atoms): 327 to 378 s each on 16 vCPUs (AMD EPYC, Intel Xeon).", "RPBE points that settle a saddle, and its search for lower states, in the DFT code, 2 runs (65 atoms): 296 to 598 s each on 16 vCPUs (AMD EPYC, Intel Xeon)."]}